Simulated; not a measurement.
{"formula": "Sc4N2S3", "space_group": "C2/m", "property": "infrared spectrum", "method": {"name": "r²SCAN, from the harmonic vibrations at Γ and the Born charges", "program": "dft", "known_error": "In our tests of r²SCAN on 200 measured infrared and Raman lines of 41 crystals, half of the frequencies were within 1.6% and nine in ten within 7%, soft ones worst, but no intensity was compared with a measurement."}, "notes": ["By symmetry, the optical modes are 8Ag + 4Bg, seen in Raman spectra alone; and 4Au + 8Bu, seen in infrared spectra alone.", "Only a few kinds of bond are examined in naming a mode's motion, so it may also stretch others.", "The lines are at their harmonic, transverse frequencies. Stability away from Γ wasn't calculated. Intensities are areas, averaged over directions and for a mole of the formula as it's written. A relative one has the largest as 100, and is null where symmetry forbids the line. Brackets give the direction of the field that is absorbed. Only the main shares of the kinetic energy are given.", "The remaining notes are on the crystal's structure and ground state.", "The gap in r²SCAN is typically 20 to 30% too narrow, by our tests."], "structure": {"cell": {"a": 12.094, "b": 3.582, "c": 9.165, "beta": 127.75}, "sites": [["Sc", "4i", 0.2345, 0, 0.3511], ["Sc", "4i", 0.4386, 0, 0.1515], ["N", "4i", 0.3597, 0, 0.6346], ["S", "2a", 0, 0, 0], ["S", "4i", 0.1741, 0, 0.7803]], "relaxed_in": "r²SCAN", "starting_structure": "a calculated one from the Materials Project"}, "values": {"infrared_active_lines": 12, "strongest_line_cm-1": 649, "its_intensity_km_per_mol": 3996, "total_intensity_km_per_mol": 11744, "highest_polar_longitudinal_frequency_cm-1": 795, "lines": [{"frequency_cm-1": 134, "symmetry": "Ag", "relative_intensity": null, "raman_active": true, "kinetic_energy": "Sc 56%, S 36%"}, {"frequency_cm-1": 135, "symmetry": "Bu (⊥ b)", "relative_intensity": 7, "raman_active": false, "kinetic_energy": "S 76%, Sc 21%"}, {"frequency_cm-1": 152, "symmetry": "Bg", "relative_intensity": null, "raman_active": true, "kinetic_energy": "Sc 67%, S 32%"}, {"frequency_cm-1": 157, "symmetry": "Au (∥ b)", "relative_intensity": 3, "raman_active": false, "kinetic_energy": "Sc 79%, S 16%"}, {"frequency_cm-1": 179, "symmetry": "Ag", "relative_intensity": null, "raman_active": true, "kinetic_energy": "S 70%, Sc 29%"}, {"frequency_cm-1": 197, "symmetry": "Bu (⊥ b)", "relative_intensity": 5, "raman_active": false, "kinetic_energy": "Sc 55%, S 38%"}, {"frequency_cm-1": 216, "symmetry": "Ag", "relative_intensity": null, "raman_active": true, "kinetic_energy": "Sc 86%"}, {"frequency_cm-1": 227, "symmetry": "Bg", "relative_intensity": null, "raman_active": true, "kinetic_energy": "Sc 100%"}, {"frequency_cm-1": 253, "symmetry": "Au (∥ b)", "relative_intensity": 0, "raman_active": false, "kinetic_energy": "S 99%"}, {"frequency_cm-1": 268, "symmetry": "Bu (⊥ b)", "relative_intensity": 4, "raman_active": false, "kinetic_energy": "S 68%, Sc 31%"}, {"frequency_cm-1": 273, "symmetry": "Bg", "relative_intensity": null, "raman_active": true, "kinetic_energy": "S 68%, Sc 32%"}, {"frequency_cm-1": 275, "symmetry": "Au (∥ b)", "relative_intensity": 36, "raman_active": false, "kinetic_energy": "S 51%, Sc 49%"}, {"frequency_cm-1": 276, "symmetry": "Ag", "relative_intensity": null, "raman_active": true, "kinetic_energy": "Sc 53%, S 45%"}, {"frequency_cm-1": 307, "symmetry": "Bu (⊥ b)", "relative_intensity": 39, "raman_active": false, "kinetic_energy": "S 52%, Sc 45%"}, {"frequency_cm-1": 310, "symmetry": "Bu (⊥ b)", "relative_intensity": 10, "raman_active": false, "kinetic_energy": "S 75%, Sc 25%"}, {"frequency_cm-1": 333, "symmetry": "Bu (⊥ b)", "relative_intensity": 6, "raman_active": false, "kinetic_energy": "Sc 81%, S 19%"}, {"frequency_cm-1": 344, "symmetry": "Ag", "relative_intensity": null, "raman_active": true, "kinetic_energy": "Sc 67%, S 33%"}, {"frequency_cm-1": 375, "symmetry": "Ag", "relative_intensity": null, "raman_active": true, "kinetic_energy": "Sc 87%"}, {"frequency_cm-1": 377, "symmetry": "Au (∥ b)", "relative_intensity": 55, "raman_active": false, "kinetic_energy": "N 86%", "motion": "stretches Sc–N"}, {"frequency_cm-1": 422, "symmetry": "Ag", "relative_intensity": null, "raman_active": true, "kinetic_energy": "N 83%, Sc 16%", "motion": "stretches Sc–N"}, {"frequency_cm-1": 435, "symmetry": "Bg", "relative_intensity": null, "raman_active": true, "kinetic_energy": "N 99%", "motion": "stretches Sc–N"}, {"frequency_cm-1": 512, "symmetry": "Bu (⊥ b)", "relative_intensity": 28, "raman_active": false, "kinetic_energy": "N 82%", "motion": "stretches Sc–N"}, {"frequency_cm-1": 649, "symmetry": "Bu (⊥ b)", "relative_intensity": 100, "raman_active": false, "kinetic_energy": "N 87%", "motion": "stretches Sc–N"}, {"frequency_cm-1": 734, "symmetry": "Ag", "relative_intensity": null, "raman_active": true, "kinetic_energy": "N 93%", "motion": "stretches Sc–N"}]}, "ground_state": {"method": "r²SCAN", "program": "dft", "energy_above_hull_meV_per_atom": 43, "magnetic_order": "none"}, "notes_on_the_results": {"notes": ["The Born charges, as means over directions and each element's atoms, are 3.73 for Sc, −3.70 for N and −2.51 for S. A line's dipole needn't follow from the mean Born charges, since their principal values run from 2.69 to 4.71 for Sc, from −5.02 to −2.57 for N and from −3.06 to −1.51 for S."]}, "run_times": {"this_property": ["r²SCAN DFPT Γ-point phonons, permittivity and Born charges with their ground state (9 atoms, 108 k-points, further k-points of its own for the field's response): 28 s on 16 vCPUs (Intel Xeon)."]}}